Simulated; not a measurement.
{"formula": "SrCu2O2", "space_group": "I4_1/amd", "property": "Seebeck coefficient against doping and temperature", "of": {"carriers": "electrons"}, "method": {"name": "Boltzmann equation at a constant relaxation time, on r²SCAN's bands with spin–orbit coupling", "program": "The DFT code and BoltzTraP2 26.3.1", "known_error": "In our only tests with gaps over 1 eV in r²SCAN, on three oxides and TiCoSb, whose gaps reach 2.2 eV, it fell short of all 14 measured coefficients, typically by a third."}, "notes": ["BoltzTraP2 interpolated the bands from 78 k-points that symmetry leaves distinct, and misses further points near the edges by about 1 meV.", "Each mass is that of one parabolic band with as many electrons and the same conductivity or Seebeck coefficient.", "The values without an axis are for grains of all orientations side by side.", "While one sign of carrier conducts, the coefficient depends on how the relaxation time changes with energy, and not on its length. The second set of values has scattering in proportion to the density of states, which in doped crystals missed measurements by more, nearly always falling short, and sometimes had the wrong sign.", "The highest power factor is sought among the dopings of 10¹⁷ to 10²¹ per cm³ that give the coefficient the carriers' own sign, and leave the Fermi level within 0.5 eV of the gap.", "Doping only moves the Fermi level in the static crystal's bands, which is crude at 10²¹ per cm³. Phonon drag and polarons are left out, and whether the crystal can be so doped or so heated isn't calculated.", "The remaining notes are on the crystal's structure and ground state.", "r²SCAN binds monovalent Cu in oxides too weakly against divalent Cu and the metal, by about 0.1 eV for each Cu atom in our test against measurement. So it makes Cu₂O unstable against CuO and Cu, though the real one is stable.", "r²SCAN puts Cu's and Ag's filled d levels too high, so such a compound's gap is typically 0.8 to 1.5 eV too narrow, and can close."], "structure": {"origin_choice": 2, "cell": {"a": 5.458, "c": 9.796}, "sites": [["Sr", "4a", 0, 0.75, 0.125], ["Cu", "8d", 0, 0, 0.5], ["O", "8e", 0, 0.25, 0.1251]], "relaxed_in": "r²SCAN", "starting_structure": "a calculated one from the Materials Project"}, "values": {"net_doping_per_cm3": [1e+18, 1e+19, 1e+20, 1e+21], "seebeck_coefficient_microvolt_per_K": {"300 K": [-412, -240, -154, -49], "600 K": [-609, -415, -243, -94], "900 K": [-688, -491, -300, -132]}, "seebeck_coefficient_with_scattering_by_density_of_states_microvolt_per_K": {"300 K": [-305, -117, 1, -32], "600 K": [-445, -251, -93, -57], "900 K": [-539, -343, -168, -77]}, "seebeck_coefficient_by_axis_microvolt_per_K": {"a": {"300 K": [-398, -224, -146, -54], "600 K": [-602, -409, -242, -102], "900 K": [-692, -495, -306, -143]}, "c": {"300 K": [-450, -280, -167, -41], "600 K": [-623, -427, -244, -79], "900 K": [-680, -483, -288, -108]}}, "conductivity_over_relaxation_time_1e18_per_ohm_m_s": {"300 K": [0.065, 0.59, 4.1, 35], "600 K": [0.042, 0.42, 3.8, 34], "900 K": [0.037, 0.37, 3.6, 33]}, "conductivity_over_relaxation_time_by_axis_1e18_per_ohm_m_s": {"a": {"300 K": [0.071, 0.63, 3.9, 34], "600 K": [0.042, 0.41, 3.7, 34], "900 K": [0.037, 0.37, 3.5, 34]}, "c": {"300 K": [0.052, 0.5, 4.5, 37], "600 K": [0.043, 0.43, 4.2, 35], "900 K": [0.039, 0.39, 3.8, 32]}}, "fermi_level_above_the_conduction_band_bottom_eV": {"300 K": [-0.05, 0.02, 0.1, 0.27], "600 K": [-0.2, -0.08, 0.05, 0.26], "900 K": [-0.38, -0.2, -0.01, 0.24]}, "conductivity_mass_in_electron_masses": {"300 K": [0.44, 0.48, 0.69, 0.81], "600 K": [0.66, 0.67, 0.73, 0.82], "900 K": [0.75, 0.76, 0.78, 0.85]}, "seebeck_mass_in_electron_masses": {"300 K": [0.53, 0.63, 1.4, 1.7], "600 K": [1.2, 1.3, 1.5, 1.7], "900 K": [1.5, 1.5, 1.6, 1.7]}, "highest_power_factor_over_relaxation_time_1e10_W_per_m_K2_s": {"300 K": 12, "600 K": 33, "900 K": 58}, "doping_at_that_power_factor_per_cm3": {"300 K": 3e+20, "600 K": 5e+20, "900 K": 9e+20}, "seebeck_coefficient_at_that_power_factor_microvolt_per_K": {"300 K": -110, "600 K": -133, "900 K": -137}, "gap_of_these_bands_eV": 2.08}, "ground_state": {"method": "r²SCAN", "program": "dft", "energy_above_hull_meV_per_atom": 29, "magnetic_order": "none"}, "notes_on_the_results": {"notes": ["The bands have a gap of 2.08 eV, against a gap of 2.12 eV without spin–orbit coupling.", "Within 0.3 eV of their bottom, the conduction bands have minima at Γ (one valley), at Γ (one valley, 0.08 eV higher) and at Γ (one valley, 0.10 eV higher)."]}, "run_times": {"this_property": ["r²SCAN+SOC single point with band energies, 3 runs (10 atoms, 75 k-points): from 19 s (bands at 30 k-points) to 28 s (bands at 47 k-points) on 16 vCPUs, summing to 67 s.", "BoltzTraP2, band interpolation and Boltzmann transport (10 atoms, 12 bands, 78 irreducible k-points): 7 s on 4 vCPUs (AMD EPYC).", "BoltzTraP2, band interpolation and search for valleys (10 atoms, 12 bands, 78 irreducible k-points): 3 s on 4 vCPUs (AMD EPYC).", "Together these used 19 vCPU-minutes."]}}